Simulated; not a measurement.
{"formula": "La3Mg7In2", "space_group": "R-3m", "property": "Bader charges", "method": {"name": "r²SCAN, with Bader's analysis of the density", "program": "our DFT code", "known_error": "In our tests on over 100 crystals, our DFT code's and VASP's mean charges of an element differed by 0.01 e in the median, and by about 0.3 e at most, in perchlorates, where our DFT code's match a calculation with all the electrons."}, "notes": ["Sites are numbered by element in the order of the structure's list, and are given only where an element's atoms differ by 0.05 e or more.", "A Bader charge is not an oxidation state: in a salt it's usually smaller, and in an alloy it also counts how the atoms share the space.", "Our own script averages the atoms' charges, and gives any maximum of the density on a bond between two like atoms of a non-metal or metalloid to those atoms.", "Electrons between the atoms, as in an electride, count as an atom's unless the density has a maximum there."], "structure": {"cell": {"a": 6.183, "c": 29.538}, "sites": [["La", "3a", 0, 0, 0], ["La", "6c", 0, 0, 0.1448], ["Mg", "3b", 0, 0, 0.5], ["Mg", "18h", 0.1651, 0.8349, 0.2522], ["In", "6c", 0, 0, 0.3343]], "relaxed_in": "r²SCAN", "starting_structure": "a calculated one from the Alexandria database"}, "values": {"mean_charges_e": {"La": 0.98, "Mg": 0.3, "In": -2.52}, "charges_of_unlike_sites_e": {"La1": 1.28, "La2": 0.84, "Mg1": 0.35, "Mg2": 0.29}, "mean_basin_volumes_Å3": {"La": 30.8, "Mg": 19.7, "In": 47.9}}, "ground_state": {"method": "r²SCAN", "program": "our DFT code", "energy_above_hull_meV_per_atom": 100, "magnetic_order": "none"}, "run_times": {"this_property": ["Our DFT code, r²SCAN single point with Bader charges (12 atoms, 256 k-points): 55 s on 4 vCPUs (Intel Xeon)."]}}